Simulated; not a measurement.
{"formula": "Ba6La2Fe4O15", "space_group": "Cc", "property": "magnetic ordering temperature, exchange couplings and magnons", "method": {"name": "r²SCAN linear response, with a classical Monte Carlo", "program": "The DFT code and UppASD 6.0.2", "known_error": "On insulators it came within a fifth of the measured ordering temperature for 10 of 16 in our first test, but within a quarter for only 3 of 11 in a second, where it gave 0.5 to 5 times the measured one."}, "notes": ["These values belong to the calculated collinear order, which may well not be the real one, and another order would have others.", "The spins are turned slightly, with all the electrons free to relax, and the energy is mapped on E = −Σ J e·e over pairs of unit vectors, so a positive J favours parallel spins.", "The response is on a k-mesh of 36 points, with 552 empty bands and a smearing of 0.05 eV.", "The response leaves out the U with which the crystal was relaxed.", "The model leaves out anisotropy, which can hold a collinear order against a small gain.", "The Curie–Weiss temperature is much rougher than an ordering temperature, and can have the wrong sign where couplings compete.", "A coupling's neighbours are the number of such pairs that an atom of its first site has, on average.", "With the same couplings, quantum spins S would have mean-field and Curie–Weiss temperatures (S + 1)/S times as large as these classical ones.", "For Cr, Mn, Fe and Ni, r²SCAN's couplings are about 1.1 to 1.7 times too strong (judging by Alaei et al., arXiv:2504.15764). Classical spins order too low, which partly hides that in the temperature.", "An element's sites are numbered as they come in the structure.", "The remaining notes are on the crystal's structure and ground state.", "In our tests on oxides, the gap in r²SCAN with a U missed measured ones by 0.5 eV on average, and was about as often too wide as too narrow.", "r²SCAN+U can choose the wrong magnetic order, or give one to a crystal that really has none."], "caution": "Some of these results are doubtful; see the notes after them.", "structure": {"cell": {"a": 11.97, "b": 20.516, "c": 7.13, "beta": 90.36}, "sites": [["Ba", "4a", 0, 0.0022, 0], ["Ba", "4a", 0.0007, 0.3329, 0.0242], ["Ba", "4a", 0.0103, 0.1741, 0.3402], ["Ba", "4a", 0.2213, 0.2652, 0.6716], ["Ba", "4a", 0.2349, 0.4154, 0.3361], ["Ba", "4a", 0.2597, 0.0901, 0.8287], ["La", "4a", 0.2852, 0.2423, 0.1693], ["La", "4a", 0.4956, 0.0211, 0.1662], ["Fe", "4a", 0.0078, 0.1775, 0.8342], ["Fe", "4a", 0.23, 0.4145, 0.8419], ["Fe", "4a", 0.267, 0.0891, 0.329], ["Fe", "4a", 0.5012, 0.1656, 0.9793], ["O", "4a", -0.0014, 0.4169, 0.3308], ["O", "4a", 0.0344, 0.0984, 0.7158], ["O", "4a", 0.1209, 0.295, 0.3275], ["O", "4a", 0.122, 0.3823, 0.6625], ["O", "4a", 0.1281, 0.1997, 0.9951], ["O", "4a", 0.1281, 0.4665, 0.9752], ["O", "4a", 0.1353, 0.0545, 0.2371], ["O", "4a", 0.2444, 0.1678, 0.4518], ["O", "4a", 0.2754, 0.3436, 0.991], ["O", "4a", 0.3446, 0.4631, 0.739], ["O", "4a", 0.3571, 0.0307, 0.4676], ["O", "4a", 0.3709, 0.3151, 0.4523], ["O", "4a", 0.3731, 0.1213, 0.1512], ["O", "4a", 0.3815, 0.2069, 0.8426], ["O", "4a", 0.4953, 0.2487, 0.1669]], "relaxed_in": "r²SCAN+U (U = 2.5 eV on Fe)", "starting_structure": "a calculated one from the Materials Project"}, "values": {"curie_temperature_K": null, "mean_field_temperature_K": 326, "curie_weiss_temperature_K": -308, "model_keeps_the_order": false, "magnon_bandwidth_meV": null, "mean_spins_with_what_they_induce_μB": {"Fe1": 4.91, "Fe2": 4.91, "Fe3": 4.91, "Fe4": 4.8}, "chief_couplings": [{"pair": "Fe3–Fe4", "distance_Å": 4.08, "neighbours": 1, "spins": "opposed", "J_meV": -48.4}, {"pair": "Fe3–Fe4", "distance_Å": 6.02, "neighbours": 1, "spins": "opposed", "J_meV": -1.2}, {"pair": "Fe1–Fe4", "distance_Å": 4.09, "neighbours": 1, "spins": "opposed", "J_meV": -48.5}, {"pair": "Fe1–Fe4", "distance_Å": 6.16, "neighbours": 1, "spins": "opposed", "J_meV": -1.0}, {"pair": "Fe2–Fe4", "distance_Å": 4.1, "neighbours": 1, "spins": "opposed", "J_meV": -44.6}, {"pair": "Fe2–Fe4", "distance_Å": 5.57, "neighbours": 1, "spins": "opposed", "J_meV": -1.9}, {"pair": "Fe1–Fe2", "distance_Å": 5.54, "neighbours": 1, "spins": "parallel", "J_meV": -1.8}, {"pair": "Fe2–Fe3", "distance_Å": 5.54, "neighbours": 1, "spins": "parallel", "J_meV": -2.7}]}, "ground_state": {"method": "r²SCAN+U", "program": "dft", "energy_above_hull_meV_per_atom": 0, "magnetic_order": "ferrimagnetic", "kind_of_order_is_decided_in_this_method": false}, "notes_on_the_results": {"notes": ["In this calculation it is an insulator. The moments on O1 (0.13 μB), O2 (0.22 μB), O3 (0.16 μB), O4 (0.12 μB), O5 (0.19 μB), O6 (0.19 μB), O7 (0.22 μB), O8 (0.21 μB), O9 (0.20 μB), O10 (0.23 μB), O11 (0.18 μB), O12 (0.22 μB), O13 (0.12 μB), O14 (0.17 μB) and O15 (0.11 μB) count as induced, and not as spins.", "All of one atom's couplings add up to: Fe1 +45.6, Fe2 +41.0, Fe3 +43.6, Fe4 +152 meV. In such a sum each counts as positive where it favours this order. The model fades them out between 7 and 14 Å, and each sum is of the faded ones, though the chief couplings are given whole. In the model, parallel spins lie 76 meV per spin above this order, with the structure held.", "Cooled in UppASD, the model ends in a spiral or canted state, 0.15 meV per spin below this order. That gain is 0.4% of the cooled state's energy. In that state the Fe1–Fe4 pairs at 6.16 Å that are opposed in this order have a mean cosine of −0.33, and the Fe2–Fe3 pairs at 8.12 Å that are parallel in this order have a mean cosine of −0.83.", "In a classical Monte Carlo (UppASD) the cooled state orders at 24 K, against 326 K in mean field. Since that state isn't the collinear order that was calculated, only the mean-field figure, which is nearly the same for both, is given as a value. In a ferrimagnet the Curie–Weiss temperature describes only the susceptibility far above the transition, and says little about the transition itself.", "The remaining notes are on the crystal's structure and ground state.", "The magnetic order is undecided, since the lowest states are too close to rank with confidence.", "The gap depends on the order: in r²SCAN+U and on the same k-points, another state, with opposed spins and no net moment, has a gap that is 0.09 eV wider."]}, "run_times": {"this_property": ["r²SCAN single point (54 atoms, 24 k-points, spin-polarised, light settings): 29 s on 16 vCPUs (AMD EPYC).", "r²SCAN single point with exchange couplings (54 atoms, 36 k-points, spin-polarised): 23 min on 32 vCPUs (AMD EPYC).", "UppASD, classical Heisenberg Monte Carlo temperature scan with the model's ground state (8 spins and 454 couplings per cell, supercells of some thousands of spins): 42 s on 16 vCPUs (AMD EPYC).", "Together these used 13 vCPU-hours."]}}